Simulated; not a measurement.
{"formula": "Rh3Zn2Ga", "space_group": "Cmmm", "property": "Bader charges", "method": {"name": "r²SCAN, with Bader's analysis of the density", "program": "our DFT code", "known_error": "In our tests on over 100 crystals, our DFT code's and VASP's mean charges of an element differed by 0.01 e in the median, and by about 0.3 e at most, in perchlorates, where our DFT code's match a calculation with all the electrons."}, "notes": ["A Bader charge is not an oxidation state: in a salt it's usually smaller, and in an alloy it also counts how the atoms share the space.", "Our own script averages the atoms' charges, and gives any maximum of the density on a bond between two like atoms of a non-metal or metalloid to those atoms.", "Electrons between the atoms, as in an electride, count as an atom's unless the density has a maximum there."], "values": {"mean_charges_e": {"Rh": -0.54, "Zn": 0.48, "Ga": 0.66}, "mean_basin_volumes_Å3": {"Rh": 16.2, "Zn": 10.4, "Ga": 10.7}}, "structure": {"cell": {"a": 4.225, "b": 12.677, "c": 5.974}, "sites": [["Rh", "4k", 0, 0, 0.2512], ["Rh", "8n", 0, 0.3317, 0.2543], ["Zn", "2b", 0.5, 0, 0], ["Zn", "2c", 0.5, 0, 0.5], ["Zn", "4i", 0, 0.1666, 0], ["Ga", "4j", 0, 0.1637, 0.5]], "relaxed_in": "r²SCAN", "starting_structure": "a calculated one from the Alexandria database"}, "ground_state": {"method": "r²SCAN", "program": "our DFT code", "energy_above_hull_meV_per_atom": 1, "magnetic_order": "none"}, "run_times": {"this_property": ["Our DFT code, r²SCAN single point with Bader charges (12 atoms, 540 k-points): 48 s on 4 vCPUs (AMD EPYC)."]}}